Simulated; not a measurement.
{"formula": "Ba2SrIn2As4", "space_group": "C2/m", "property": "lattice thermal conductivity", "of": {"temperature_K": 300}, "method": {"name": "the phonons' Boltzmann equation with three-phonon, four-phonon and isotope scattering, and wave-like tunnelling between branches, on forces from r²SCAN+rVV10", "program": "The DFT code, phono3py 4.13 and FourPhonon 1.3, with our own scripts for the force constants", "known_error": "In our test of r²SCAN near 300 K on 44 crystals that are bonded in three dimensions, it lay typically 13% above single crystals' measured values and 50% above polycrystals', and one in ten was off by a factor of 2."}, "notes": ["Ba and Sr are ordered here on sites with like surroundings, over which a real sample may mix them at random. The conductivity is the ordered model's. Scattering by disorder is left out, so the disordered alloy's may be several times lower, above all where it mixes unlike masses.", "The conductivity is a mean over directions, for the perfect lattice as it is at 0 K, whether or not that survives to this temperature.", "The force constants were fitted to the forces in 158 randomly displaced supercells, with Born charges found by perturbation theory with r²SCAN.", "The strongest bonds set the cubic forces' share, which says little of a loosely held atom.", "The carriers' medians are weighted by the heat that each mode carries, and that of the free path needn't be the product of the other two. These medians follow whichever modes still carry the heat, so more scattering can raise them.", "Branches are counted from the lowest at each wavevector.", "The phonons' mesh has 1,350 wavevectors, and a listed mode's share of the heat is that of all its equivalent wavevectors together. The modes nearest Γ also stand for the longer waves that the mesh misses, so their shares, and those of the lowest frequencies, depend on the mesh.", "Tunnelling between branches is in the conductivity, and is left out of the shares of the heat and of the medians.", "An element's sites are numbered in the order in which the structure lists them.", "Wavevectors q are in the reciprocal axes of the conventional cell."], "caution": "The crystal's structure or ground state is in some doubt; see the notes after the results.", "values": {"conductivity_W_per_m_K": 1.6, "conductivity_by_axis_W_per_m_K": {"a": 1.3, "b": 2.4, "c": 1.2}, "isotopically_pure_conductivity_W_per_m_K": 1.6, "conductivity_in_100_nm_grains_W_per_m_K": 1.2, "conductivity_by_axis_within_one_100_nm_grain_W_per_m_K": {"a": 0.97, "b": 1.8, "c": 0.88}, "frequency_below_which_heat_is_carried_in_100_nm_grains_cm-1": {"50%": 44, "90%": 101}, "percent_of_heat_by_the_lowest_three_branches_in_100_nm_grains": 64, "lattice_thermal_diffusivity_mm2_per_s": 1.2, "isochoric_heat_capacity_MJ_per_m3_K": 1.35, "heat_carriers": {"median_free_path_nm": 23, "median_speed_km_per_s": 1.8, "median_lifetime_ps": 12, "percent_of_heat_capacity_that_carries_half_the_heat": 1.0}, "frequency_below_which_heat_is_carried_cm-1": {"50%": 36, "90%": 91}, "percent_of_heat_by_frequency_cm-1": {"0 to 20": 19, "20 to 40": 37, "40 to 60": 21, "60 to 80": 10, "80 to 100": 6, "100 to 120": 2, "120 to 140": 1, "over 140": 5}, "percent_of_heat_by_branch": {"1": 20, "2": 25, "3": 28, "4": 3, "5": 3, "6": 2, "7 to 27": 18}, "modes_that_carry_the_most_heat": [{"branch": 3, "at": "q = (0, 1/15, 0)", "equivalent_wavevectors": 2, "frequency_cm-1": 20, "speed_km_per_s": 3.9, "lifetime_ps": 75, "percent_of_heat": 3.6}, {"branch": 3, "at": "q = (0, 0, 1/9)", "equivalent_wavevectors": 2, "frequency_cm-1": 18, "speed_km_per_s": 3.7, "lifetime_ps": 54, "percent_of_heat": 2.0}, {"branch": 3, "at": "q = (1/5, 1/15, 0)", "equivalent_wavevectors": 4, "frequency_cm-1": 25, "speed_km_per_s": 3.7, "lifetime_ps": 26, "percent_of_heat": 1.7}, {"branch": 3, "at": "q = (1/5, 1/15, −1/9)", "equivalent_wavevectors": 4, "frequency_cm-1": 27, "speed_km_per_s": 3.6, "lifetime_ps": 26, "percent_of_heat": 1.6}, {"branch": 3, "at": "q = (1/5, 0, 0)", "equivalent_wavevectors": 2, "frequency_cm-1": 15, "speed_km_per_s": 3.6, "lifetime_ps": 51, "percent_of_heat": 1.5}, {"branch": 2, "at": "q = (1/5, 0, −1/9)", "equivalent_wavevectors": 2, "frequency_cm-1": 12, "speed_km_per_s": 2.2, "lifetime_ps": 98, "percent_of_heat": 1.3}, {"branch": 3, "at": "q = (0, 1/15, 1/9)", "equivalent_wavevectors": 4, "frequency_cm-1": 25, "speed_km_per_s": 3.5, "lifetime_ps": 21, "percent_of_heat": 1.2}, {"branch": 3, "at": "q = (1/5, 0, −1/9)", "equivalent_wavevectors": 2, "frequency_cm-1": 19, "speed_km_per_s": 3.4, "lifetime_ps": 38, "percent_of_heat": 1.2}], "heat_capacity_weighted_anharmonic_linewidth_percent_of_frequency": 2.2, "cubic_forces_at_classical_thermal_displacements_percent_of_harmonic": 21, "four_phonon_percent_of_heat_carrying_phonons_scattering": 6, "tunnelling_percent_of_conductivity": 7}, "structure": {"cell": {"a": 16.618, "b": 4.342, "c": 7.875, "beta": 109.09}, "sites": [["Ba", "4i", 0.1242, 0, 0.5487], ["Sr", "2a", 0, 0, 0], ["In", "4i", 0.332, 0, 0.0136], ["As", "4i", 0.214, 0, 0.2047], ["As", "4i", 0.4771, 0, 0.2695]], "relaxed_in": "r²SCAN+rVV10", "starting_structure": "a calculated one from the Alexandria database"}, "ground_state": {"method": "r²SCAN+rVV10", "program": "dft", "energy_above_hull_meV_per_atom": 14, "magnetic_order": "none"}, "notes_on_the_results": {"notes": ["The conductivity would be 7% higher without four-phonon scattering, and 1% lower in the relaxation-time approximation.", "Our own correction for the longest sound waves, which phono3py's mesh samples poorly, gives 10% of the conductivity.", "The grains' walls are taken to scatter every phonon. The conductivity in grains includes 0.11 W/(m K) of tunnelling, which was calculated again with the walls' scattering added to the modes' widths. The values by axis within one grain include tunnelling.", "Tunnelling isn't calculated again for the mean values without four-phonon scattering and with one isotope of each element, but is held at 0.11 W/(m K).", "By the fitted force constants, the lowest optical mode at Γ is 53 cm⁻¹, with 33% of its kinetic energy on In, 29% on Ba, 20% on Sr and 18% on As (12% on As2); and the lowest mode of the waves that double the cell, at q = (0, 0, 1/2), is 27 cm⁻¹, moving the atoms mostly along b, with 35% of its kinetic energy on In, 32% on As (21% on As1 and 11% on As2), 21% on Ba and 11% on Sr. Under 40 cm⁻¹ the fit can be off by tens of cm⁻¹, and can hide a weak instability. A mode can be low because its atoms are heavy, so these shares needn't show which atom is held most loosely.", "A separate calculation of its harmonic spectrum, by frozen waves, found no imaginary mode at its own wavevectors.", "The remaining notes are on the crystal's structure and ground state.", "In r²SCAN+rVV10, a gap as narrow as this crystal's is often half the real one, or less."]}, "run_times": {"this_property": ["Drawing of randomly displaced supercells: 1 s on 4 vCPUs (Intel Xeon).", "r²SCAN+rVV10 single point, 162 runs: from 14 s (27 atoms, 3×3×3 k-mesh) to 68 s (45 atoms, 40 k-points) on 16 vCPUs (AMD EPYC), summing to 70 min.", "r²SCAN DFPT permittivity and Born charges with their ground state (9 atoms, 160 k-points, further k-points of its own for the field's response): 96 s on 16 vCPUs (AMD EPYC).", "phono3py and FourPhonon, phonon Boltzmann transport with three-phonon scattering and randomly sampled four-phonon processes, after a fit of force constants to given forces (9 atoms, 1,350 three-phonon q-points): 6.9 min on 16 vCPUs (AMD EPYC).", "Together these used 21 vCPU-hours."]}}